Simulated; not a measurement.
{"formula": "C12H12CuN12", "space_group": "C2/c", "property": "refractive index and optical absorption", "method": {"name": "r²SCAN+rVV10 by independent particles, moved to HSE06's gap, without excitons, local fields, phonons or spin–orbit coupling", "program": "dft", "known_error": "We have no test on magnets, and in our tests on 54 other crystals with direct gaps over 1.2 eV, it missed the refractive index measured below the gap by 3% on average."}, "notes": ["The onsets share the error of HSE06's gap. In our tests on 44 magnetic insulators of 3d metals, HSE06 missed the measured gap, mostly an edge of absorption, by 0.7 eV on average, and was usually too wide.", "The remaining notes are on the crystal's structure and ground state.", "r²SCAN makes azides too stable beside N₂. So an azide can seem stable though the real one would release energy by giving off N₂.", "Without a U, the gap in r²SCAN+rVV10 of a compound with moments on an open d shell can be several times too narrow.", "r²SCAN+rVV10 can choose the wrong magnetic order, or give one to a crystal that really has none."], "caution": "Some of these results are doubtful; see the notes after them.", "structure": {"cell": {"a": 23.596, "b": 3.89, "c": 15.502, "beta": 94.4}, "sites": [["Cu", "4e", 0, 0.5036, 0.25], ["C", "8f", 0.0893, -0.1532, 0.6543], ["C", "8f", 0.1245, 0.3586, 0.2737], ["C", "8f", 0.1786, 0.1329, 0.6103], ["C", "8f", 0.1982, 0.1183, 0.966], ["C", "8f", 0.2148, 0.0735, 0.0535], ["C", "8f", 0.2333, 0.2935, 0.9129], ["N", "8f", 0.0248, 0.3194, 0.8633], ["N", "8f", 0.0453, 0.4776, 0.9237], ["N", "8f", 0.066, 0.6214, 0.9834], ["N", "8f", 0.0754, 0.3359, 0.2224], ["N", "8f", 0.1443, -0.0735, 0.6656], ["N", "8f", 0.1676, 0.2026, 0.2415], ["H", "8f", 0.0613, -0.0711, 0.5998], ["H", "8f", 0.128, 0.4914, 0.3349], ["H", "8f", 0.1489, 0.2931, 0.5709], ["H", "8f", 0.158, 0.0117, 0.9398], ["H", "8f", 0.2054, 0.2934, 0.6542], ["H", "8f", 0.2209, 0.3252, 0.8446]], "relaxed_in": "r²SCAN+rVV10", "starting_structure": "a measured one from the Crystallography Open Database"}, "values": {"refractive_index_at_long_wavelengths": 1.84, "electronic_permittivity": 3.4, "refractive_index_at_589_nm": 1.92, "refractive_index_at_589_nm_by_polarisation": {"along b": 1.68, "at 21° from a": 1.79, "at 26° from c": 2.25}, "birefringence_at_long_wavelengths": 0.451, "birefringence_at_589_nm": 0.577, "abbe_number": null, "onset_of_direct_absorption_at_1_per_μm_eV": 2.72, "onset_above_band_gap_eV": 0.01, "onset_of_direct_absorption_at_10_per_μm_eV": 3.32, "direct_absorption_at_589_nm_per_μm": 0, "efficiency_of_an_ideal_solar_cell_0.5_μm_thick_by_direct_absorption_percent": 5.0}, "ground_state": {"method": "r²SCAN+rVV10", "program": "dft", "energy_above_hull_meV_per_atom": 306, "magnetic_order": "antiferromagnetic"}, "notes_on_the_results": {"notes": ["Every transition is moved up by 1.49 eV, which makes the least direct gap 2.71 eV, as in HSE06. That is also its band gap.", "The transition across r²SCAN+rVV10's least direct gap is forbidden or nearly so: its Kane energy 2|p|²/m is under 0.01 eV. The first transition at that point whose mean Kane energy is 1 eV or more lies 0.66 eV higher.", "Some polarisation reaches 1 per μm at 2.71 eV, and each has done so by 3.76 eV. But they don't all reach it at once until 5.34 eV.", "Up to 10 eV, the mean ε₂, smoothed by 0.1 eV, has 6 peaks, of which the lowest in energy and the most prominent are 5.0 at 3.4 eV, 4.7 at 6.7 eV, 7.0 at 7.5 eV and 2.7 at 8.2 eV.", "The mean index rises by 0.0912 from 656 to 486 nm, for an Abbe number of 10.1, which doesn't count, since the crystal absorbs at or near those wavelengths.", "Sunlight (AM1.5G) offers 3.9 mA/cm² above the band gap of 2.71 eV, of which a film 500 nm thick on a mirror, with no reflection at its front, absorbs 2.3. With only the radiative loss of a perfect absorber with that gap, a film's efficiency would be 5.0%. That is as uncertain as the absorption near the edge.", "The shift exceeds the gap that it corrects, so the strength of the absorption near the edge is uncertain. Where that absorption is strong, the index is uncertain too, even at long wavelengths. In a magnet one shift for all transitions is crude, and those within an ion's own shell, which colour many such crystals, are missing. Local fields would lower the index and the absorption most for light polarised perpendicular to its chains.", "The remaining notes are on the crystal's structure and ground state.", "The crystal's relaxation moved far from the starting structure.", "Its cell's b ends 10% shorter than in the measured structure from which it began. The calculation leaves out thermal and zero-point expansion."]}, "run_times": {"this_property": ["HSE06 single point with band energies (148 atoms, 4 k-points, bands at 3 k-points, spin-polarised): 2.8 min on 32 vCPUs (AMD EPYC).", "r²SCAN+rVV10 single point with independent-particle optics (148 atoms, 40 k-points, 626 bands, k·p interpolation between the k-points, spin-polarised): 8.9 min on 16 vCPUs (AMD EPYC).", "r²SCAN+rVV10 single point with independent-particle optics (148 atoms, 40 k-points, 1 k-point for the optics, 174 empty bands, spin-polarised): 7.0 min on 16 vCPUs (AMD EPYC).", "Together these used 5.7 vCPU-hours."]}}